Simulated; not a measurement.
{"step": "CH2CHCHCH2O* → CH2CHCHCHO* + H*", "face": "Rh(111)", "about": "Part of a network of reactions for the thermal atomic layer deposition of Rh on itself. The slab was cut from the crystal at rev-vdW-DF2's lattice (a = 3.811 Å), and is 6.6 Å thick, with its lowest 50% of atoms held. In rev-vdW-DF2's tests of this slab with Cl, CO and an adatom, a finer k-mesh than the energies' moved an energy of adsorption by up to 0.01 eV (0.6%), a wider cell (where the site was the same) by 0.04 eV (2.1%), and more held layers by 0.06 eV (3.0%), where the percentages are of those energies' mean size. The clean slab has no moment in rev-vdW-DF2, but r²SCAN+rVV10 has a magnetic state that is 3 meV an atom lower, which isn't used.", "method": "Plane-wave PAW DFT in our DFT code. rev-vdW-DF2 made the structures and vibrations, from starts that learned potentials proposed, and r²SCAN+rVV10, optB88-vdW and RPBE are single points on those structures. optB88-vdW is close kin to rev-vdW-DF2, so their agreement shows little, and RPBE has no dispersion, so it binds large fragments too weakly. A star marks what is adsorbed. Each fragment is alone in its cell on a clean face, where a film that grows is crowded and rough. Energies are electronic, with no zero-point energy unless they say so. The slab is Rh64, with its lowest 32 atoms held, in a cell of 1.01 nm² by 22.5 Å, with a dipole correction. Its k-mesh is 2×2 shifted for structures and 3×3 shifted for energies, which are extrapolated from a Gaussian smearing of 0.2 eV. Each energy had a search for lower electronic states. rev-vdW-DF2's also tested for a magnet, and the other methods have spin only where it found one. Wavenumbers are with the slab held still, so by the reduced mass the stretch of a bond to one of its atoms is too low, by up to about half where that atom is much the lighter. Reactants and products are each at their lowest found, and apart, from runs that aren't among those timed here. Atoms count as bonded within 1.22 times the sum of their covalent radii plus 0.1 Å, and hollows of different stacking aren't told apart.", "search": "The learned potential PET-MAD began 18 scans and 40 guesses with the bonds half made, and refined the lowest, which it also tried at 24 other places. Another learned potential climbed from 32 copies of the lowest tops. DFT tried 2 of the lowest paths, and a lower one may exist. Moves between sites and conformers are taken to be faster than the step. One calculator jumped between all these structures, which is the likely cause of any warning on its trajectory's energy.", "known_errors": ["Against 15 barriers of small molecules on Ru, Rh, Ir and NiAl, derived from measurements (three are those of functionals that match molecular beams, one of them RPBE), the mean absolute error was 0.41 eV (46% of the mean size) in rev-vdW-DF2, 0.50 (55%) in r²SCAN+rVV10, 0.35 (39%) in optB88-vdW and 0.16 (18%) in RPBE. On average rev-vdW-DF2 put the 7 from the gas 0.56 eV (77%) too low, the 5 splittings on the surface 0.29 eV (31%) too low and the 3 recombinations 0.28 eV (22%) too high. In rev-vdW-DF2, 29 differences between them of over 0.2 eV (0.87 on average) were 58% off, and 86% had the right sign. So rev-vdW-DF2 missed our pass mark (0.2 eV and 25%, with differences under 50% off and 85% right in sign). RPBE met it. Trends between faces are barely tested. No measured case had a halogen, a precursor or a large ligand, or was on Mo or a silicide.", "A random 162 steps were searched again on PET-MAD alone, about three times as hard and from another seed. In rev-vdW-DF2 its top was over 0.1 eV lower (about 14% of a typical barrier) in 24, and that much higher in 11. Only 10 of the lower ones were converged saddles that lead to the products, and those were at most 0.5 eV lower.", "As a test of the program alone, VASP made r²SCAN+rVV10 single points on the same structures for 1099 steps of smaller fragments without spin. Its barriers differed from our DFT code's by a mean 0.004 eV (0.6% of their mean size), and by at most 0.03."], "outcome": "The top is a saddle that was converged on DFT's forces, with a negative curvature along its mode. DFT relaxations from its two sides gave the structures before and after it. Those could stop at 0.05 eV/Å, so either may be a shelf and no true minimum.", "top_above_the_reactants_eV": {"rev-vdW-DF2": 0.24, "r²SCAN+rVV10": 0.23, "optB88-vdW": 0.28, "RPBE": 0.27, "range": "0.05 eV, 20% of their mean size (0.05 eV without RPBE)"}, "reaction_energy_eV": {"rev-vdW-DF2": -0.56, "r²SCAN+rVV10": -0.65, "optB88-vdW": -0.49, "RPBE": -0.54, "range": "0.16 eV, 29% of their mean size (0.16 eV without RPBE)", "signs": "agree"}, "rates": {"about": "By transition-state theory, at kT/h over the highest in free energy of the top and the two sides, with no tunnelling, diffusion or count of equivalent paths. Where two fragments meet, a constant is per site, and is to be multiplied by both coverages. The adsorbate's atoms vibrate harmonically on a rigid slab, with imaginary modes and those under 50 cm⁻¹ raised to that, which understates the entropy of what is loosely bound.", "°C": [200, 300, 400], "forward": {"rev-vdW-DF2_zero_point_change_to_the_top_eV": -0.17, "rev-vdW-DF2_prefactor_over_the_top_at_300_°C_per_s": "8.1e+12", "log10_rate_constant_per_s": {"rev-vdW-DF2": [12.1, 12.3, 12.5], "r²SCAN+rVV10": [12.3, 12.4, 12.6], "optB88-vdW": [11.7, 12.0, 12.2], "RPBE": [11.8, 12.1, 12.3], "range": [0.6, 0.4, 0.4], "range_without_RPBE": [0.6, 0.4, 0.4]}}, "backward": {"rev-vdW-DF2_zero_point_change_to_the_top_eV": -0.03, "rev-vdW-DF2_prefactor_over_the_top_at_300_°C_per_s": "5.6e+12", "log10_rate_constant_per_s": {"rev-vdW-DF2": [4.5, 6.0, 7.0], "r²SCAN+rVV10": [3.6, 5.2, 6.4], "optB88-vdW": [4.8, 6.2, 7.2], "RPBE": [4.4, 5.9, 6.9], "range": [1.2, 1.0, 0.8], "range_without_RPBE": [1.2, 1.0, 0.8]}}}, "in_rev-vdW-DF2": {"apart": {"CH2CHCHCH2O*": "C to 1 Rh (×3); O to 2 Rh", "CH2CHCHCHO*": "C to 1 Rh (×4); O to 1 Rh", "H*": "H to 3 Rh"}, "along_the_path": {"before": {"eV_against_the_top_on_the_structures_mesh": -0.15, "parting_C8–H10_Å": 1.16, "bonded": "C to 1 Rh (×3); O to 1 Rh"}, "top": {"eV_against_the_top_on_the_structures_mesh": 0.0, "parting_C8–H10_Å": 1.59, "bonded": "C to 1 Rh (×3); H to 1 Rh; O to 1 Rh"}, "after": {"eV_against_the_top_on_the_structures_mesh": -0.78, "parting_C8–H10_Å": 3.78, "bonded": "C to 1 Rh (×4); H to 3 Rh; O to 1 Rh"}}, "at_the_top": {"bonds_to_the_slab_Å": {"C1–Rh(s)": [2.12], "C4–Rh(s)": [2.29], "C6–Rh(s)": [2.12], "H10–Rh(s)": [1.66], "O11–Rh(s)": [2.08]}, "own_bonds_Å": {"C1–C4": 1.45, "C4–C6": 1.44, "C6–C8": 1.48, "C8–O11": 1.29}, "bader_charge_e": -0.4, "bader_charges_e": {"C1": -0.09, "C4": -0.09, "C6": -0.08, "C8": 0.74, "O11": -1.04}, "work_function_eV": {"clean": 5.43, "with_it": 4.69}, "d_band_centre_of_the_bonded_atoms_when_clean_eV": -1.77, "largest_move_of_a_slab_atom_Å": 0.11, "wavenumbers_cm-1": "674i 91 110 149 239 299 324 374 397 461 486 628 669 683 846 883 907 924 941 999 1127 1158 1229 1253 1342 1388 1421 1654 2876 2879 2968 3024 3048", "structure_Å": "C1 0.00 0.00 2.17; H2 -0.91 -0.49 2.54; H3 0.92 -0.40 2.62; C4 -0.06 1.44 2.06; H5 0.90 1.99 2.17; C6 -1.25 2.23 2.21; H7 -2.14 1.75 2.62; C8 -1.13 3.69 2.47; H9 -1.64 4.06 3.38; H10 -2.40 4.29 1.72; O11 -0.07 4.34 2.12; Rh(s) 0.21 -0.40 0.10; Rh(s) -1.14 1.96 0.11; Rh(s) -2.49 4.30 0.07; Rh(s) 0.23 4.32 0.07"}}, "run_times": ["a search for a fragment's poses with the learned potential PET-MAD (75 atoms): 972 s on 16 vCPUs (Intel Xeon).", "a search for a step's saddles with the learned potential PET-MAD (75 atoms): 1,228 s on 16 vCPUs (AMD EPYC).", "rev-vdW-DF2 search for a saddle and its ends in our DFT code, with the learned potential PET-MAD choosing the steps (75 atoms): 698 s on 16 vCPUs (Intel Xeon).", "rev-vdW-DF2 relaxation of a slab in our DFT code (64 atoms): 27 s on 16 vCPUs (AMD EPYC).", "rev-vdW-DF2 single point on a slab in our DFT code, with a search for lower electronic states, 3 runs (64 to 75 atoms): 21 to 2,064 s each on 16 vCPUs (AMD EPYC, Intel Xeon).", "r²SCAN+rVV10 single point on a slab in our DFT code, with a search for lower electronic states, 2 runs (64 to 75 atoms): 103 to 648 s each on 16 vCPUs (AMD EPYC, Intel Xeon).", "optB88-vdW single point on a slab in our DFT code, with a search for lower electronic states, 2 runs (64 to 75 atoms): 43 to 56 s each on 16 vCPUs (AMD EPYC).", "RPBE single point on a slab in our DFT code, with a search for lower electronic states, 2 runs (64 to 75 atoms): 26 to 52 s each on 16 vCPUs (AMD EPYC).", "searches for saddles and their ends with a learned potential, and not DFT (75 atoms): 5 s on one shared H100.", "rev-vdW-DF2 force constants of an adsorbate by finite differences in our DFT code, 2 runs (75 atoms): 390 to 496 s each on 16 vCPUs (AMD EPYC)."]}